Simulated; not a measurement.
{"formula": "ScRu3C", "space_group": "Pm-3m", "property": "orbital make-up of the electronic states", "method": {"name": "r²SCAN, with Löwdin's projections of the states", "program": "our DFT code", "known_error": "In our tests on 61 crystals, our DFT code and VASP agreed within 0.05 eV on a centre and 1 point on a share nine times in ten, but another choice of orbitals often changes a share by 10 to 60% of itself, and typically moves a centre by 0.1 eV, or by 0.3 for an early metal's d and 0.7 for a metal's p."}, "notes": ["Our DFT code projects the states on free atoms' orbitals, made orthogonal by Löwdin's method, and our own script averages over energy, so counts and shares are approximate.", "A shell's centre is the mean energy of the middle 80% of its filled states, over all its element's atoms, and its marks are the means around their 10% and 90% points. Its count includes its share of the bonds, so a formally empty shell has one too.", "Energies are from the Fermi level, and states are counted down to −12 eV, or −17 for Sc 3d and C 2p. A shell may have gaps between its marks, so its centre is a mean and needn't be a level. Weight in a distant band can pull a mark far out, and the centre too.", "Densities of states are of both spins, and are converged to about 5%, except beside narrow peaks and in dips. Those at the Fermi level are averaged over about 0.1 eV, so beside a steep edge they take in its tail.", "The rest of the states lies in shells that aren't named, such as most elements' outer s, or in no orbital, as between the atoms. Most metals' empty p shells aren't projected on, so their neighbours' counts and shares take in part of that weight.", "The d shell of Sc is wide enough to take in part of the neighbours' states, so its weight in the filled states and at the Fermi level can be too high."], "values": {"filled_shells": {"Sc 3d": {"electrons_per_atom": 1.7, "centre_eV": -1.97, "lower_mark_eV": -4.1, "upper_mark_eV": -0.3}, "Ru 4d": {"electrons_per_atom": 7.1, "centre_eV": -2.33, "lower_mark_eV": -5.2, "upper_mark_eV": -0.5}, "C 2p": {"electrons_per_atom": 3.2, "centre_eV": -5.42, "lower_mark_eV": -7.2, "upper_mark_eV": -2.3}}, "states_at_the_fermi_level_per_eV_per_atom": 0.46, "mean_states_per_eV_per_atom_in_ranges_from_the_fermi_level": {"−1.5 to 0 eV": 1.13, "−0.3 to 0 eV": 0.92, "0 to 0.3 eV": 0.39, "0 to 1.5 eV": 0.38}, "shares_at_the_fermi_level_percent": {"Ru 4d": 73, "Sc 3d": 12, "C 2p": 2, "the rest": 14}, "states_at_the_fermi_level_per_eV_per_atom_of_its_element": {"Sc 3d": 0.28, "Ru 4d": 0.56, "C 2p": 0.041}}, "structure": {"cell": {"a": 4.056}, "sites": [["Sc", "1a", 0, 0, 0], ["Ru", "3c", 0, 0.5, 0.5], ["C", "1b", 0.5, 0.5, 0.5]], "relaxed_in": "r²SCAN", "starting_structure": "a calculated one from the Materials Project"}, "ground_state": {"method": "r²SCAN", "program": "our DFT code", "energy_above_hull_meV_per_atom": 0, "magnetic_order": "none"}, "notes_on_the_results": {"notes": ["Within 1.5 eV of the Fermi level the density of states, per eV and atom and averaged over about 0.1 eV, is highest (1.73) at −0.50 eV. It stays above half of that from −1.23 to −0.12 eV. Within 1.5 eV of the Fermi level it is lowest (0.28) at +0.55 eV."]}, "run_times": {"this_property": ["Our DFT code, r²SCAN single point with density of states (5 atoms, 9×9×9 k-mesh, 16×16×16 k-mesh for the density of states): 6 s on 4 vCPUs (AMD EPYC)."]}}